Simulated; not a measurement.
{"formula": "KLiY2Se4", "space_group": "Cmcm", "property": "refractive index and optical absorption", "method": {"name": "r²SCAN+rVV10 by independent particles, moved to HSE06's gap, without excitons, local fields, phonons or spin–orbit coupling", "program": "dft", "known_error": "In our tests on 54 crystals with direct gaps over 1.2 eV, it missed the refractive index measured below the gap by 3% on average, while Abbe numbers were about a quarter too high, and absorption near the edge was often only half the measured."}, "notes": ["The onsets share the error of HSE06's gap. In our tests on 150 semiconductors to which it gave 1 to 4 eV, HSE06 missed the measured gap by 0.3 eV on average, and was up to about 1 eV too narrow in ionic ones.", "Coordinates of k are in the reciprocal axes of the conventional cell.", "The remaining notes are on the crystal's structure and ground state.", "The gap in r²SCAN+rVV10 is typically 20 to 30% too narrow, by our tests."], "structure": {"cell": {"a": 4.156, "b": 13.786, "c": 14.434}, "sites": [["K", "4c", 0, 0.11, 0.25], ["Li", "4c", 0, 0.8356, 0.25], ["Y", "8f", 0, 0.3658, 0.0624], ["Se", "4a", 0, 0, 0], ["Se", "4c", 0, 0.4314, 0.25], ["Se", "8f", 0, 0.2662, 0.6099]], "relaxed_in": "r²SCAN+rVV10", "starting_structure": "a calculated one from the Alexandria database"}, "values": {"refractive_index_at_long_wavelengths": 2.36, "electronic_permittivity": 5.58, "refractive_index_at_589_nm": 2.53, "refractive_index_at_589_nm_by_polarisation": {"along a": 2.57, "along b": 2.5, "along c": 2.52}, "birefringence_at_long_wavelengths": 0.048, "birefringence_at_589_nm": 0.071, "abbe_number": null, "onset_of_direct_absorption_at_1_per_μm_eV": 2.78, "onset_above_band_gap_eV": 0.47, "onset_of_direct_absorption_at_10_per_μm_eV": 3.49, "direct_absorption_at_589_nm_per_μm": 0, "efficiency_of_an_ideal_solar_cell_0.5_μm_thick_by_direct_absorption_percent": 6.6}, "ground_state": {"method": "r²SCAN+rVV10", "program": "dft", "energy_above_hull_meV_per_atom": 26, "magnetic_order": "none"}, "notes_on_the_results": {"notes": ["Every transition is moved up by 0.47 eV, which makes the least direct gap 2.49 eV, as in HSE06. The band gap in HSE06 is 2.31 eV, and without phonons nothing is absorbed between the two.", "The transition across r²SCAN+rVV10's least direct gap, at a point near k = (0, 1, 0.33), is forbidden or nearly so: its Kane energy 2|p|²/m is under 0.01 eV. The first transition at that point whose mean Kane energy is 1 eV or more lies 0.72 eV higher.", "Some polarisation reaches 1 per μm at 2.75 eV, and at 3.07 eV all of them do, a spread of 0.32 eV. By axis, it is first reached at 2.75 eV along a, 2.77 eV along b and 3.07 eV along c.", "Up to 9 eV, the mean ε₂, smoothed by 0.1 eV, has peaks of 8.8 at 4.4 eV and 6.8 at 7.8 eV.", "The mean index rises by 0.1640 from 656 to 486 nm, for an Abbe number of 9.3, which doesn't count, since the crystal absorbs at or near those wavelengths.", "Sunlight (AM1.5G) offers 8.8 mA/cm² above the band gap of 2.31 eV, of which a film 500 nm thick on a mirror, with no reflection at its front, absorbs 3.6 by direct transitions. With only the radiative loss of a perfect absorber with that gap, a film's efficiency would be 6.6%.", "Spin–orbit coupling, which is left out, narrows the band gap by 0.13 eV, but hardly changes the least direct one."]}, "run_times": {"this_property": ["HSE06 single point with band energies (16 atoms, 24 k-points, bands at 3 k-points): 15 s on 16 vCPUs (AMD EPYC).", "r²SCAN+rVV10 single point with independent-particle optics (16 atoms, 48 k-points, 24-point k-mesh for the optics, 193 bands, k·p interpolation between the k-points): 2.5 min on 4 vCPUs (Intel Xeon).", "r²SCAN+rVV10 single point with independent-particle optics (16 atoms, 48 k-points, 1 k-point for the optics, 49 empty bands): 54 s on 4 vCPUs (Intel Xeon).", "Together these used 18 vCPU-minutes."]}}